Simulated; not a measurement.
{"formula": "Ca6MgNi2", "space_group": "Immm", "property": "orbital make-up of the electronic states", "method": {"name": "r²SCAN, with Löwdin's projections of the states", "program": "our DFT code", "known_error": "In our tests on 61 crystals, our DFT code and VASP agreed within 0.05 eV on a centre and 1 point on a share nine times in ten, but another choice of orbitals often changes a share by 10 to 60% of itself, and typically moves a centre by 0.1 eV, or by 0.3 for an early metal's d and 0.7 for a metal's p."}, "notes": ["Our DFT code projects the states on free atoms' orbitals, made orthogonal by Löwdin's method, and our own script averages over energy, so counts and shares are approximate.", "A shell's centre is the mean energy of the middle 80% of its filled states, over all its element's atoms, and its marks are the means around their 10% and 90% points. Its count includes its share of the bonds, so a formally empty shell has one too.", "Energies are from the Fermi level, and states are counted down to −12 eV. A shell may have gaps between its marks, so its centre is a mean and needn't be a level. Weight in a distant band can pull a mark far out, and the centre too.", "Densities of states are of both spins, and are converged to about 5%, except beside narrow peaks and in dips. Those at the Fermi level are averaged over about 0.1 eV, so beside a steep edge they take in its tail.", "The rest of the states lies in shells that aren't named, such as most elements' outer s, or in no orbital, as between the atoms. Most metals' empty p shells aren't projected on, so their neighbours' counts and shares take in part of that weight.", "The empty d shell of Ca is projected on for the shares, and not for the counts.", "The d shell of Ca is wide enough to take in part of the neighbours' states, so its weight at the Fermi level can be too high."], "structure": {"cell": {"a": 9.892, "b": 10.135, "c": 10.694}, "sites": [["Ca", "8l", 0, 0.2135, 0.2276], ["Ca", "8m", 0.3081, 0, 0.3212], ["Ca", "8n", 0.2966, 0.1823, 0], ["Mg", "2a", 0, 0, 0], ["Mg", "2c", 0.5, 0.5, 0], ["Ni", "4g", 0, 0.3849, 0], ["Ni", "4j", 0.5, 0, 0.1076]], "relaxed_in": "r²SCAN", "starting_structure": "a calculated one from the Alexandria database"}, "values": {"filled_shells": {"Ni 3d": {"electrons_per_atom": 9.2, "centre_eV": -1.41, "lower_mark_eV": -2.1, "upper_mark_eV": -0.7}}, "states_at_the_fermi_level_per_eV_per_atom": 0.74, "mean_states_per_eV_per_atom_in_ranges_from_the_fermi_level": {"−1.5 to 0 eV": 1.26, "−0.3 to 0 eV": 0.77, "0 to 0.3 eV": 0.78, "0 to 1.5 eV": 0.84}, "shares_at_the_fermi_level_percent": {"Ca 3d": 51, "Ni 3d": 11, "the rest": 38}, "states_at_the_fermi_level_per_eV_per_atom_of_its_element": {"Ca 3d": 0.57, "Ni 3d": 0.37}}, "ground_state": {"method": "r²SCAN", "program": "our DFT code", "energy_above_hull_meV_per_atom": 45, "magnetic_order": "none"}, "notes_on_the_results": {"notes": ["Within 1.5 eV of the Fermi level the density of states, per eV and atom and averaged over about 0.1 eV, is highest (2.43) at −1.20 eV. It stays above half of that from −2.12 to −0.73 eV, which reaches beyond those 1.5 eV. Within 1.5 eV of the Fermi level it is lowest (0.57) at +1.20 eV."]}, "run_times": {"this_property": ["Our DFT code, r²SCAN single point with density of states, 2 runs (18 atoms, 5×5×5 k-mesh, 10×10×10 k-mesh for the density of states): 2.3 to 3.4 min each on 16 vCPUs (Intel Xeon).", "Of these, the runs added for the analysis of the shells (methods run: r²SCAN) used 54 vCPU-minutes.", "Of these, the runs added for the analysis of the Fermi level (methods run: r²SCAN) used 37 vCPU-minutes.", "A calculation may also rest on runs that weren't added for it."]}}